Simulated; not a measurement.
{"formula": "Yb2Co3O8", "space_group": "C2", "property": "effective masses", "method": {"name": "r²SCAN+U without spin–orbit coupling or phonons, as the bare bands' conductivity masses, averaged over each edge's carriers at 300 K", "program": "The DFT code and BoltzTraP2 26.3.1"}, "notes": ["A carrier's mass is the harmonic mean over directions.", "The distance to the next band is the least at one k-point, among the states within 0.1 eV of the edge.", "A density-of-states mass is that of one band with both spins which would hold as many carriers.", "Spin–orbit coupling on its heavy atoms can change the masses markedly.", "The moments are held in their order, which a real crystal may have lost at 300 K. Another order, even of nearly the same energy, can halve or double a heavy mass.", "Values are capped at 50 mₑ. A heavier mass is only rough, and the interpolation's noise can make it far too light.", "These masses can depend strongly on the U, and with the same U two codes differed by a quarter in one of our tests. Real carriers in such a crystal may hop as small polarons, which are left out.", "Coordinates of k are in the reciprocal axes of the conventional cell.", "The remaining notes are on the crystal's structure and ground state.", "The crystal's structure is within 0.1 Å of space group C2/m.", "r²SCAN binds trivalent Yb too weakly, by about 0.6 eV for each Yb atom beyond its usual error, and divalent YbCl₂ by 0.4, in our tests against measurement. It also puts Yb's filled 4f levels too high, which narrows the gap of a compound of divalent Yb or closes it.", "Beside the open 4f shell of trivalent Ce, Eu or Yb, the gap in r²SCAN+U usually opens at the 4f levels, and was 4 to 8 times too narrow in our tests on five oxides.", "r²SCAN+U can choose the wrong magnetic order, or give one to a crystal that really has none.", "With a U, an order of the d orbitals can distort a crystal far more than it really does."], "caution": "Some of these results are doubtful; see the notes after them.", "structure": {"cell": {"a": 10.569, "b": 5.756, "c": 4.919, "beta": 110.66}, "sites": [["Yb", "4c", 0.2237, 0, 0.6698], ["Co", "2a", 0, 0.2531, 0], ["Co", "2a", 0, 0.7623, 0], ["Co", "2b", 0, 0.5026, 0.5], ["O", "4c", 0.0997, 0.5083, 0.9078], ["O", "4c", 0.1046, 0.0009, 0.9487], ["O", "4c", 0.1077, 0.7251, 0.3904], ["O", "4c", 0.1107, 0.2792, 0.4011]], "relaxed_in": "r²SCAN+U (U = 2.3 eV on Co)", "starting_structure": "a guess, made by putting other elements into another crystal's structure, and relaxing or resizing it with learned potentials"}, "values": {"electron_mass_mₑ": "over 50", "electron_masses_by_direction_mₑ": {"at 5° from a": 50, "along b": "over 50", "at 5° from the normal to the ab plane": "over 50"}, "electron_density_of_states_mass_mₑ": 34, "effective_density_of_conduction_states_at_300_K_per_cm3": 4.9e+21, "conduction_bottom_at": "near k = (0.3, 0, −0.23)", "distance_to_the_next_conduction_band_of_its_spin_eV": 0.0, "distance_to_the_conduction_bottom_of_the_other_spin_eV": 1.03, "hole_mass_mₑ": 5.9, "hole_masses_by_direction_mₑ": {"at 21° from [10−1]": 3.4, "at 21° from [101]": 5.6, "along b": 28}, "hole_density_of_states_mass_mₑ": 6.6, "effective_density_of_valence_states_at_300_K_per_cm3": 4.3e+20, "valence_top_at": "near k = (0.52, 0, −0.54)", "distance_to_the_next_valence_band_of_its_spin_eV": 0.04, "distance_to_the_valence_top_of_the_other_spin_eV": 0.12}, "ground_state": {"method": "r²SCAN+U", "program": "dft", "energy_above_hull_meV_per_atom": 45, "magnetic_order": "ferromagnetic", "kind_of_order_is_decided_in_this_method": false}, "notes_on_the_results": {"notes": ["Electrons, whose edge lies at a point near k = (0.3, 0, −0.23): 49.6 mₑ at 5° from a, 91 along b and 270 at 5° from the normal to the ab plane, with a harmonic mean of 86. Their density-of-states mass, that of one band with both spins which would hold as many carriers as all their valleys do, is 33.8 mₑ. At the edge's own wavevector, the next band of its spin lies 0.07 eV higher. Among the states within 0.1 eV of the edge, that vertical distance falls to zero. The other spin's edge lies about 1.03 eV higher.", "HSE06 puts the conduction bottom at zone-boundary point k = (0.5, 0.5, −0.5), so the electrons' masses may differ from these.", "The gap of these bands, 0.52 eV, is well under HSE06's, 2.48, but HSE06 can overstate the gaps of such compounds, so either may be the nearer.", "The real crystal may be a metal, without these band edges.", "The remaining notes are on the crystal's structure and ground state.", "The crystal's relaxation began in space group C2/m with 13 atoms in the primitive cell, and didn't keep that symmetry.", "The magnetic order is undecided, since the lowest states are too close to rank with confidence."], "on_the_method": {"known_error": "We have no test on magnets or on bands as narrow as its electrons' and holes', whose masses depend strongly on the functional and the U, and whose real carriers often hop as small polarons."}}, "run_times": {"this_property": ["r²SCAN+U relaxation, with its SCF unconverged (52 atoms, 96 k-points, spin-polarised): 1.7 h on 16 vCPUs (Intel Xeon).", "r²SCAN+U relaxation (52 atoms, 96 k-points, spin-polarised, 4 steps): 2.8 h on 32 vCPUs (AMD EPYC).", "r²SCAN+U single point with band energies, 5 runs (13 atoms, 384 k-points, spin-polarised): from 8.8 min (bands at 320 k-points) to 16 min (bands at 306 k-points) on 16 vCPUs (Intel Xeon), summing to 56 min.", "BoltzTraP2, band interpolation and Boltzmann transport (13 atoms, 9 bands, 387 irreducible k-points): 8 s on 4 vCPUs (AMD EPYC).", "Together these used 133 vCPU-hours."]}}